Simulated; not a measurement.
{"formula": "CuHgPuO5", "space_group": "C2/c", "property": "relaxed structure and formation energy", "method": {"name": "r²SCAN", "program": "dft", "known_error": "On compounds of Pa to Cm in our tests, with or without rVV10, it missed over 50 measured formation enthalpies by 0.07 to 0.08 eV per atom and 147 volumes by 2.2% on average."}, "notes": ["A learned potential took the relaxation's first steps, and DFT finished it. No distortion of lower symmetry was looked for, except any that an order of spins or orbitals brings, so the crystal may be unstable against one.", "The values with spin–orbit coupling rest on a further run, with no atom moved and the spins started along c. All the others leave it out. With Pa to Cm we haven't tested the coupling's effect on the formation energy against measurement, and it can differ much between functionals and between programs.", "The hull is built from a list of measured and predicted phases of these elements, in the same method. Most of those were relaxed by a learned potential and then loosely by DFT, which in a few left the potential's cell as it was.", "In our tests the cohesive energies of 22 transition metals missed by 0.4 eV per atom on average, and a compound carries its elements' errors in proportion.", "In our tests the cohesive energies of Th to Cm missed by up to 1 eV per atom.", "The density takes Pu's mass number as 244.", "A label such as O1 counts that element's sites, in the structure's order.", "Our list of phases has no other structure of this formula, so none was compared.", "r²SCAN binds monovalent Cu in oxides too weakly against divalent Cu and the metal, by about 0.1 eV for each Cu atom in our test against measurement. So it makes Cu₂O unstable against CuO and Cu, though the real one is stable.", "A partly filled 5f shell has several states in r²SCAN, and a calculation can end in one that is up to 0.1 eV per atom above the lowest, with another gap and another ranking of the magnetic orders.", "The moments on plutonium are the spins alone, without the orbital moment, which opposes the spin and is usually as large or larger. The real moments on plutonium, and their order, may be quite different, or they may vanish.", "Plutonium has no stable isotope, so this crystal is radioactive.", "Its two gaps alone don't show whether spin–orbit coupling has inverted the bands.", "r²SCAN can choose the wrong magnetic order, or give one to a crystal that really has none."], "values": {"formation_energy_eV_per_atom": -1.531, "energy_above_hull_meV_per_atom": 109, "cohesive_energy_eV_per_atom": 4.26, "band_gap_eV": 0.26, "gap_is_direct": false, "least_direct_gap_eV": 0.29, "density_g_per_cm3": 8.11, "volume_Å3_per_atom": 15.06, "magnetic_order": "ferrimagnetic", "kind_of_order_is_decided_in_this_method": true, "net_moment_μB_per_formula_unit": 1.0, "formation_energy_with_spin_orbit_eV_per_atom": -1.588, "band_gap_with_spin_orbit_eV": 0.17, "dimensions_of_bonding": 3, "is_polar": false, "nearest_neighbours_Å": {"Pu–O": 1.87, "Cu–O": 1.9, "Hg–O": 2.02}, "neighbours": {"Cu": "4 O (2 at 1.90 and 2 at 1.97 Å) [CuO₄ tetrahedron, angles 92 to 123°]", "Hg": "3 O (2 at 2.02 and 1 at 2.54 Å, the nearest two 176° apart) [HgO₃, flat, with angles of 92 and 176°]", "Pu": "6 O (2 at 1.87, 2 at 2.10 and 2 at 2.27 Å, the nearest two 180° apart) [PuO₆ octahedron, uneven bonds, angles 86 to 94°]", "O1": "2 Pu at 2.10 Å (137° apart) and 1 Hg at 2.54 Å", "O2": "1 Pu at 1.87 Å and 1 Cu at 1.97 Å", "O3": "1 Cu at 1.90 Å, 1 Hg at 2.02 Å (Cu–O–Hg 125°) and 1 Pu at 2.27 Å"}, "shortest_distances_of_other_pairs_Å": {"Cu–Hg": 3.47, "Hg–Pu": 3.55, "Cu–Pu": 3.65, "Cu–Cu": 3.87, "Pu–Pu": 3.9, "Hg–Hg": 4.0}, "lowest_mixture_of_other_formulas": [{"formula": "Cu2HgO4", "space_group": "I4_1/a", "share_of_atoms": 0.438, "formation_energy_eV_per_atom": -0.562, "structure_is_by_analogy": true}, {"formula": "PuO2", "space_group": "Fm-3m", "share_of_atoms": 0.375, "formation_energy_eV_per_atom": -3.581, "structure_is_from": "the Materials Project"}, {"formula": "HgO", "space_group": "Pnma", "share_of_atoms": 0.125, "formation_energy_eV_per_atom": -0.403, "structure_is_from": "the Materials Project"}, {"formula": "O2", "space_group": "C2/m", "share_of_atoms": 0.062, "formation_energy_eV_per_atom": -0.028, "structure_is_from": "the Materials Project"}], "energy_above_that_mixture_meV_per_atom": 109}, "structure": {"cell": {"a": 6.579, "b": 10.579, "c": 7.539, "beta": 113.32}, "sites": [["Cu", "4e", 0, 0.0414, 0.25], ["Hg", "4e", 0, 0.4369, 0.25], ["Pu", "4c", 0.25, 0.25, 0], ["O", "4e", 0, 0.6767, 0.25], ["O", "8f", 0.0503, 0.1706, 0.0843], ["O", "8f", 0.2514, 0.4311, 0.1612]], "relaxed_in": "r²SCAN", "before_relaxation": {"source": "a calculated one from the Alexandria database", "space_group": "C2/c", "cell": {"a": 6.671, "b": 10.393, "c": 7.736, "beta": 112.88}, "sites": [["Cu", "4e", 0, 0.0408, 0.25], ["Hg", "4e", 0, 0.4341, 0.25], ["Pu", "4c", 0.25, 0.25, 0], ["O", "4e", 0, 0.6873, 0.25], ["O", "8f", 0.0464, 0.1652, 0.0765], ["O", "8f", 0.2361, 0.4318, 0.1405]]}}, "notes_on_the_results": {"notes": ["Through its 4 O, Cu shares corners with 2 Hg and 4 Pu. Through its 3 O, Hg shares corners with 2 Cu and 4 Pu. Through its 6 O, Pu shares corners with 4 Cu, 4 Hg and 2 Pu (Pu–O–Pu 137°).", "The formation energy is relative to fcc Cu, solid Hg, distorted δ-Pu (not its usual form, antiferromagnetic in r²SCAN, unlike the real metal) and O₂ molecules.", "The band gap is indirect, from a point near k = (0.33, 0, −0.36) to a point near k = (0.53, 0, −0.26). At their nearest, the two edges' k-points lie 0.25 Å⁻¹ apart. Both edges of the gap belong to the majority spin. The least direct gap within one spin lies at a point near k = (0.47, 0, −0.29). r²SCAN puts the filled 5f levels of plutonium too high and the empty ones too low, so the real gap may be much wider than r²SCAN's, as it was by 1.5 to 2 eV in our tests of three dioxides. Here k is in the reciprocal axes of the conventional cell."]}, "run_times": {"relaxation_and_ground_state": ["The learned potential PET-OMat, first guess at the structure, which DFT may not use (16 atoms): 13 s on 4 vCPUs (AMD EPYC).", "r²SCAN single point, 6 runs (16 atoms): from 30 s (63 k-points, light settings) to 2.4 min (63 k-points, spin-polarised, light settings) on 4 vCPUs (Intel Xeon), summing to 10 min.", "r²SCAN single point, 21 runs (spin-polarised): from 32 s (16 atoms, 63 k-points, light settings) to 9.8 min (32 atoms, 32 k-points, light settings) on 16 vCPUs (Intel Xeon), summing to 60 min.", "r²SCAN relaxation (16 atoms, 180 k-points, spin-polarised, 12 steps): 6.1 min on 16 vCPUs (Intel Xeon).", "r²SCAN single point with band energies, 4 runs (16 atoms, spin-polarised): from 41 s (63 k-points, bands at 21 k-points) to 95 s (180 k-points, bands at 152 k-points) on 16 vCPUs (Intel Xeon), summing to 4.6 min.", "r²SCAN+SOC single point with band energies, 2 runs (16 atoms, 63 k-points): 4.5 min (bands at 21 k-points) and 14 min (with a search for the band edges over many further k-points) on 16 vCPUs (Intel Xeon).", "Together these used 24 vCPU-hours."]}}